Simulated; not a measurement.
{"formula": "CsAcMnS4", "space_group": "P2_1/m", "property": "orbital make-up of the electronic states", "method": {"name": "r²SCAN+rVV10, with Löwdin's projections of the states", "program": "our DFT code", "known_error": "In our tests on 61 crystals, our DFT code and VASP agreed within 0.05 eV on a centre and 1 point on a share nine times in ten, but another choice of orbitals often changes a share by 10 to 60% of itself, and typically moves a centre by 0.1 eV, or by 0.3 for an early metal's d and 0.7 for a metal's p."}, "notes": ["Our DFT code projects the states on free atoms' orbitals, made orthogonal by Löwdin's method, and our own script averages over energy, so counts and shares are approximate.", "A shell's centre is the mean energy of the middle 80% of its filled states, over all its element's atoms, and its marks are the means around their 10% and 90% points. Its count includes its share of the bonds, so a formally empty shell has one too.", "Energies are from the valence-band top, and states are counted down to −12 eV, or −17 for Cs 5p, Ac 6d and S 3p. A shell may have gaps between its marks, so its centre is a mean and needn't be a level. Weight in a distant band can pull a mark far out, and the centre too.", "The shares of the highest filled and the lowest empty state are means over any states that are degenerate with them. Those within 0.3 eV can differ, since a flatter band nearby can outweigh that state.", "The rest of the states lies in shells that aren't named, such as most elements' outer s, or in no orbital, as between the atoms. Most metals' empty p shells aren't projected on, so their neighbours' counts and shares take in part of that weight.", "The empty d shell of Cs isn't projected on, so the other atoms' shares take in part of that weight.", "The d shell of Ac is wide enough to take in part of the neighbours' states, so its weight in the filled states can be too high.", "The f shell of Ac is empty in the free atom, so its count is mixed in from other states, and its weight in the filled states depends much on the projection.", "These states are calculated without spin–orbit coupling, which would split Cs 5p.", "The remaining notes are on the crystal's structure and ground state.", "Without a U, the gap in r²SCAN+rVV10 of a compound with moments on an open d shell can be several times too narrow.", "r²SCAN+rVV10 can choose the wrong magnetic order, or give one to a crystal that really has none."], "values": {"filled_shells": {"Cs 5p": {"electrons_per_atom": 6.0, "centre_eV": -7.99, "lower_mark_eV": -8.1, "upper_mark_eV": -7.7}, "Mn 3d": {"electrons_per_atom": 5.4, "centre_eV": -3.1, "lower_mark_eV": -4.3, "upper_mark_eV": -0.8}, "Ac 6d": {"electrons_per_atom": 1.8, "centre_eV": null, "lower_mark_eV": null, "upper_mark_eV": -1.3}, "Ac 5f": {"electrons_per_atom": 0.4, "centre_eV": -2.39, "lower_mark_eV": -7.5, "upper_mark_eV": -0.8}, "S 3p": {"electrons_per_atom": 4.7, "centre_eV": -2.45, "lower_mark_eV": -4.1, "upper_mark_eV": -1.0}}, "shares_within_0.3_eV_of_the_valence_band_top_percent": {"S 3p": 58, "Mn 3d": 31, "Ac 6d": 3, "Ac 5f": 2, "the rest": 5}, "shares_within_0.3_eV_of_the_conduction_band_bottom_percent": {"S 3p": 55, "Mn 3d": 36, "Ac 5f": 2, "Ac 6d": 2, "the rest": 6}, "shares_of_the_highest_filled_state_percent": {"S 3p": 61, "Mn 3d": 29, "Ac 6d": 3, "Ac 5f": 3, "the rest": 5}, "shares_of_the_lowest_empty_state_percent": {"S 3p": 54, "Mn 3d": 37, "Ac 6d": 2, "Ac 5f": 1, "the rest": 6}}, "structure": {"cell": {"a": 7, "b": 6.493, "c": 9.385, "beta": 107.18}, "sites": [["Cs", "2e", 0.2171, 0.25, 0.4355], ["Mn", "2e", 0.7008, 0.25, 0.8102], ["Ac", "2e", 0.2586, 0.25, 0.9541], ["S", "2e", 0.8775, 0.25, 0.0455], ["S", "2e", 0.9154, 0.25, 0.6834], ["S", "4f", 0.4852, 0.0007, 0.7814]], "relaxed_in": "r²SCAN+rVV10", "starting_structure": "a calculated one from the Alexandria database"}, "ground_state": {"method": "r²SCAN+rVV10", "program": "our DFT code", "energy_above_hull_meV_per_atom": 96, "magnetic_order": "antiferromagnetic"}, "notes_on_the_results": {"notes": ["Part of Ac 6d lies far down, among the s bands, which pull its lower mark down to −12.3 eV, and can pull its centre too, which comes out at −4.40 eV, so neither is given as a value.", "The highest energy at which Cs 5p holds most of the states is −7.81 eV, and the next band begins 3.15 eV above that."]}, "run_times": {"this_property": ["Our DFT code, r²SCAN+rVV10 single point with density of states (28 atoms, 4×4×4 k-mesh, 252-point k-mesh for the density of states, spin-polarised): 18 min on 16 vCPUs (Intel Xeon)."]}}